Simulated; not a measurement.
{"formula": "MgCdO2", "space_group": "R-3m", "property": "vacancy", "of": {"defect": "Cd vacancy", "charge": 0}, "method": {"name": "r²SCAN supercell, relaxed in a fixed cell", "program": "dft", "known_error": "In 25 pure metals the vacancy's energy was 0.3 eV from the measured one on average and up to 1.1 eV off, and five vacancies other than O's in compounds with a gap were 0.2 to 1.1 eV too low; no alloy or metallic compound was checked, and of magnetic compounds only two oxides, whose O vacancies were 0.3 and 0.9 eV too high."}, "notes": ["It is in a supercell of 100 atoms that repeats every 10.5 Å.", "In the compound the chemical potential of Cd is at most its element's, and wherever it is lower, the vacancy costs less by as much.", "Only the neutral defect was calculated, though in a crystal with a gap a charged one may cost less.", "The remaining notes are on the crystal's structure and ground state.", "The gap of an oxide of Zn, Cd, In or tetravalent Sn in r²SCAN is often half the real one."], "caution": "Some of these results are doubtful; see the notes after them.", "values": {"formation_energy_with_its_atom_put_in_its_element_eV": 4.6, "the_same_with_no_atom_moved_eV": 5.59, "element_as": "hcp Cd (space group P6_3/mmc)", "change_of_net_moment_muB": 2.0}, "structure": {"cell": {"a": 3.139, "c": 15.717}, "sites": [["Mg", "3a", 0, 0, 0], ["Cd", "3b", 0, 0, 0.5], ["O", "6c", 0, 0, 0.2604]], "relaxed_in": "r²SCAN", "starting_structure": "a calculated one from the Open Quantum Materials Database"}, "ground_state": {"method": "r²SCAN", "program": "dft", "energy_above_hull_meV_per_atom": 59, "magnetic_order": "none"}, "notes_on_the_results": {"notes": ["Relaxing moves the nearest atoms: 6 O by 0.12 Å outwards.", "The crystal's gap in r²SCAN is 2.06 eV, and the vacancy leaves 2.0 holes in the valence band or near it.", "Many real oxides, nitrides and halides trap a hole on one or two anions beside a cation's vacancy, and a functional without exact exchange tends to spread it. So such a vacancy's empty levels may lie much deeper in the gap, and nothing here shows that it is a shallow acceptor.", "A learned potential (PET-OMat) gave DFT its first guess, and found no other low minimum by pushing the atoms around this vacancy. Two further starting structures for DFT had a new bond between two of the vacancy's anions. Those gave no clearly lower form. Also relaxed: the same site from a starting structure with bonded anions, 0.92 eV higher (its largest move is O's 0.83 Å and its shortest new contact is O–O at 1.55 Å); the same site from a starting structure with bonded anions, 1.83 eV higher (its largest move is O's 0.99 Å, its shortest new contact is O–O at 1.56 Å and its highest filled level lies about 0.4 eV above the valence band)."]}, "run_times": {"this_property": ["The learned potential PET-OMat, relaxations of a supercell with a vacancy (99 atoms, 1 defect position): 45 s on 16 vCPUs (AMD EPYC).", "r²SCAN relaxation in a fixed cell (99 atoms, 2×2×2 k-mesh, 4 steps): 4 s on one H100 GPU.", "r²SCAN relaxation in a fixed cell, 2 runs (2×2×2 k-mesh): 15 s (100 atoms, 4 steps) and 80 s (99 atoms, spin-polarised, 3 steps) on 16 vCPUs (AMD EPYC).", "r²SCAN relaxation in a fixed cell, 2 runs (99 atoms, 2×2×2 k-mesh, 8 steps): 3.3 to 5.0 min each on 4 vCPUs (Intel Xeon).", "r²SCAN single point, 8 runs: from 2 s (4 atoms, 200 k-points) to 11 min (99 atoms, 2×2×2 k-mesh, spin-polarised) on 4 vCPUs, summing to 26 min.", "r²SCAN single point, 3 runs (99 atoms, 2×2×2 k-mesh, spin-polarised): 43 to 86 s each on 16 vCPUs, summing to 3.1 min.", "r²SCAN single point (99 atoms, 2×2×2 k-mesh, spin-polarised): 4 s on one H100 GPU.", "Together these used 3.7 vCPU-hours and 9 s of an H100.", "Its runs, timed or not, include those on the perfect crystal, but not any shared ones behind its element's energy."]}}